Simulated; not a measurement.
{"title": "HF adding across the Si–N back bond (to *NH) of (*N)₂(*NH)SiBr, on β-Si₃N₄(0001) with 6.0 NH₂ and 6.0 NH per nm²", "sort": "addition across a back bond", "process": "chemical etching, by neutral molecules or atoms in a vacuum, with no ions, light or solvent", "equation": "(*N)₂(*NH)SiBr + HF(g) → (*N)₂SiBrF···*NH₂", "notation": "A star marks an atom that is bound to the rest of the solid, a dot a dangling bond, and (g) one molecule or atom in the gas.", "surface": "β-Si₃N₄(0001) with 6.0 NH₂ and 6.0 NH per nm². On the reacting Si atom, Br took the place of NH₂.", "molecules": ["HF, hydrogen fluoride"], "series": [{"series": "A molecule breaks one of a surface atom's bonds (the proton's relay: none; the surface: β-Si₃N₄(0001) with 6.0 NH₂ and 6.0 NH per nm²; the site: 1; the bond: to *NH (a back bond); the atom's end groups: Br; the atom's bonds to the solid: 3)", "what_changes": "the etchant", "here": "HF"}, {"series": "A molecule breaks one of a surface atom's bonds (the etchant: HF; the surface: β-Si₃N₄(0001) with 6.0 NH₂ and 6.0 NH per nm²; the site: 1; the bond: to *NH (a back bond); the atom's end groups: Br; the atom's bonds to the solid: 3)", "what_changes": "the proton's relay", "here": "none"}, {"series": "A molecule breaks one of a surface atom's bonds (the etchant: HF; the proton's relay: none; the surface: β-Si₃N₄(0001) with 6.0 NH₂ and 6.0 NH per nm²; the site: 1; the bond: to *NH (a back bond); the atom's bonds to the solid: 3)", "what_changes": "the atom's end groups", "here": "Br"}, {"series": "A molecule breaks one of a surface atom's bonds (the etchant: HF; the proton's relay: none; the atom's end groups: Br; the atom's bonds to the solid: 3; the kind of bond: one to the solid)", "what_changes": "the surface and its site", "here": "β-Si₃N₄(0001) with 6.0 NH₂ and 6.0 NH per nm²; site 1; (*N)₂(*NH)SiBr; bond to *NH (a back bond)"}], "method": {"slab": "The slab was cut from the bulk crystal, with five atomic planes. Its lowest layers are held at the bulk's places, and their cut bonds are capped with H. Its top was annealed with the learned potential PET-MAD-S 1.6, and r²SCAN+rVV10 then chose among several forms. For this record DFT relaxed all but the 60 held atoms of the slab's 157 (Si₄₅N₆₈H₄₃Br), in a periodic cell of 13.16 by 13.16 Å at 120° (1.50 nm²) that is 25 Å high. The cell's sides and the held atoms' places were set beforehand, with our DFT code, another plane-wave PAW code.", "dft": "Plane-wave PAW DFT in VASP 6.6.1, with a cutoff of 500 eV, the Γ point alone, Gaussian smearing of 0.01 eV and a dipole correction. Each gas is one molecule in a box, at the same cutoff. The PAW datasets are VASP's Br_GW, F_GW_new, H_GW, N_GW_new and Si, whose projectors are applied in real space on slabs. Structures were converged on r²SCAN+rVV10's own forces, to 0.03 eV/Å unless a doubt says otherwise, by our optimiser, in which a learned potential only chooses the next point. Each energy is then a single point from a fresh start, with its total moment held at a whole number. Where a closed shell on a slab had orbitals that polarise easily, or a narrow gap, a start with opposed moments was tried too, and a triplet if that won, if the gap was narrow or, in r²SCAN+rVV10, if one atom had filled and empty levels close together. A molecule with a small gap was tried at other total moments. Other methods began from r²SCAN+rVV10's moments, and on a slab kept an open shell's total. The lowest state is given, and that search can miss a lower one. The values in HSE06-D3(BJ), rev-vdW-DF2 and RPBE are such single points on r²SCAN+rVV10's structures, and not those methods' own minima or saddles. RPBE has no dispersion term, so can put a state that dispersion binds, as it does a large adsorbed molecule, far too high. Short launches in RPBE start each run, seed its spins, and print the charges of r²SCAN+rVV10's orbitals, which they then hold still. Their energies and forces, of which VASP can warn, aren't used. HSE06's exact exchange is on VASP's coarser grid (PRECFOCK = Fast), which by an estimate puts about 1% of such cases off by 0.02 to 0.05 eV, or over 10% of a small value.", "search": "Paths were searched with the potential PET-MAD (PET-MAD-S 1.6, learned from r²SCAN without spin), with D3(BJ) added. From 1 choice of reacting atoms it relaxed 161 poses with the bonds half made, tried to climb from 11 of them to saddles, and drove the bonds from 16 other starts, and found 26 paths, repeats included. 4 of the lowest paths were then tried in DFT. The record gives one that runs downhill from the gas if there is one, and otherwise the lowest, preferring those without side reactions. Each saddle has a negative curvature in DFT, and was followed down on both sides. A lower path, or another reaction altogether, may exist. Any barrier between the gas and the path's start wasn't searched for in DFT. Beside those counts, a second search from 27 new starts, with another learned potential, offered DFT two further paths. The lowest product was also sought by a second search, from new starts. Adsorbed forms were then sought again, by 114 relaxations on PET-MAD, this time also keeping those in which a proton passes to a base. Some began on the nearby NH₂ groups, which was only tried for hydrogen halides. DFT relaxed 1 of the new forms, which gave the adsorbed complex.", "clusters": "A value “on a cluster” is the slab's in HSE06-D3(BJ), plus the named method's less HSE06-D3(BJ)'s on H9BrFN3Si2, which is cut from each structure around the reacting atoms, with H on its 7 cut bonds. A gas is its own cluster. Those runs are PySCF's, all-electron and scalar-relativistic (X2C), with density fitting and no counterpoise correction. The functionals are in x2c-TZVPPall with added diffuse functions, and the VV10 and rVV10 terms are evaluated on densities that were converged without them. CCSD(T) is on restricted Hartree–Fock orbitals in x2c-TZVPPall, with a frozen core, and without the empty natural orbitals that MP2 and HSE06 hardly fill. MP2 adds those orbitals and the step to x2c-QZVPPall with diffuse functions, without extrapolating. Whatever the cluster leaves out, such as most of a molecule's binding by dispersion, stays the hybrid's. As a test of the cut, the change from r²SCAN+rVV10 to HSE06-D3(BJ) in the reaction energy differs by 0.00 eV between cluster and slab, or 0% of that value. In six steps of deposition, ωB97M-V's values on a cluster lay a mean 0.07 eV (6%) from its values on the whole slab in our DFT code, mostly binding more, and 0.19 eV (25%) for one adsorption.", "zero_point_terms": "They are harmonic, from the vibrations of 9 atoms at and around the reacting bonds, with all the others held. DFT's are from central differences of 0.03 Å, which soften the turning of an X–H, so that a free H₂'s or HF's reads up to about 200i cm⁻¹. "}, "known_errors": ["Where 17 saddles from the same search were set against experiments, mostly for small molecules on silicon and metals, r²SCAN+rVV10's energy from the gas was off by 0.38 eV on average (70% of their mean size), and too low in 16. Against seven measured activation energies of eliminations from silanes, halodisilanes and germanes in the gas, r²SCAN+rVV10 with zero-point terms was off by 0.18 eV on average (8%), and missed our mark on the changes between like reactions (0.28 eV off, or about 100% of their mean size). On those molecules ωB97M-V (7%) and CCSD(T) (5%) met our marks. The highest step of one atom's removal didn't predict the measured activation energies of eight whole etches of Si and SiO₂, and missed our mark. Three of those, all by halogens or their atoms, had a stage for which no path to a stable product was found, and the other five were off by 0.8 eV on average (about 80%). These checks, and any counts of repeated searches, are from calculations in our DFT code, another code. The quickest 26 of 28 steps that were searched afresh in both codes had the same sort of outcome, though in one a search found only a part of the path. Their r²SCAN+rVV10 barriers and other energies differed by a mean 0.018 eV (under 2%), and by at most 0.05 eV but for two reaction energies (0.13 and 0.28 eV), whose searches probably found different products. The other 2 weren't compared.", "In a random 44 steps with a whole barrier, a harder search from another seed moved that by a mean 0.04 eV (3%), and lowered no highest saddle by over 0.05 eV, but in two it found only a barrier 0.3 or 0.5 eV (5 or 48%) higher. Of eight with a partial or stray path, it lowered one by 1.05 eV (75% of those barriers' mean). Of 11 with no barrier, it gave a saddle in one. ", "Energies are electronic ones, extrapolated to no smearing, with no zero-point, thermal or entropy terms and no spin–orbit coupling. They hold for this slab and coverage, and the slab's size wasn't varied for this case.", "A lower adsorbed form may still lie nearby. "], "doubts": ["The crystal's own narrow channels run straight through the slab, to its held back.", "Some of these results are doubtful; see the notes after them."], "reacting_bonds": {"mechanism_searched": "The reacting Si atom gains F, and its N gains H. The learned potential found no product in which those two stay apart, so they may keep a dative bond (···).", "site_and_mechanism": "directly", "bonds_to_form": ["Si85–F158", "N99–H159"], "bonds_to_break": ["F158–H159"], "bonds_free_to_break_or_stay": ["Si85–N99"]}, "outcome": "One saddle was found on the path. The reacting atom loses a halogen on the way, so the path doesn't end in the named product.", "values": [{"quantity": "barrier, on a path to another product", "definition": "The energy of the saddle less that of the adsorbed complex. The path itself starts 1.00 eV above the latter, and no barrier between those two was calculated.", "eV": {"r²SCAN+rVV10": 1.55, "CCSD(T) on a cluster": 1.82, "HSE06-D3(BJ)": 1.7, "rev-vdW-DF2": 1.5, "RPBE": 1.84, "ωB97M-V on a cluster": 1.7}, "agreement": "The slab's 3 methods with dispersion span 0.20 eV, or 13% of r²SCAN+rVV10's value.", "zero_point_term_to_add_eV": {"r²SCAN+rVV10": 0.03}}, {"quantity": "saddle's energy from the gas, on a path to another product", "definition": "The energy of the saddle less that of the reactants apart. It's negative where the saddle lies below the gas's level.", "eV": {"r²SCAN+rVV10": 0.73, "CCSD(T) on a cluster": 1.07, "HSE06-D3(BJ)": 0.94, "rev-vdW-DF2": 0.73, "RPBE": 1.37, "ωB97M-V on a cluster": 0.93}, "agreement": "The slab's 3 methods with dispersion agree on the sign, and span 0.21 eV, or 29% of r²SCAN+rVV10's value. RPBE, without dispersion, has the same sign as r²SCAN+rVV10.", "zero_point_term_to_add_eV": {"r²SCAN+rVV10": 0.08}}, {"quantity": "reverse barrier, with further reactions", "definition": "The energy of the saddle less that of the path's end. It isn't that of the equation as written, since other bonds have changed too (in the path's end, Si85–Br157 parted).", "eV": {"r²SCAN+rVV10": 1.68, "CCSD(T) on a cluster": 1.81, "HSE06-D3(BJ)": 1.74, "rev-vdW-DF2": 1.51, "RPBE": 1.95, "ωB97M-V on a cluster": 1.77}, "agreement": "The slab's 3 methods with dispersion span 0.23 eV, or 14% of r²SCAN+rVV10's value.", "zero_point_term_to_add_eV": {"r²SCAN+rVV10": -0.05}}, {"quantity": "adsorption energy", "definition": "The energy of the adsorbed complex less that of the reactants apart. It's negative where the gas binds, before it reacts. Only places near the reacting sites were searched.", "eV": {"r²SCAN+rVV10": -0.82, "CCSD(T) on a cluster": -0.75, "HSE06-D3(BJ)": -0.76, "rev-vdW-DF2": -0.77, "RPBE": -0.47, "ωB97M-V on a cluster": -0.77}, "agreement": "The slab's 3 methods with dispersion agree on the sign, and span 0.06 eV, or 7% of r²SCAN+rVV10's value. RPBE, without dispersion, has the same sign as r²SCAN+rVV10.", "zero_point_term_to_add_eV": {"r²SCAN+rVV10": 0.05}}, {"quantity": "reaction energy, with further reactions", "definition": "The energy of the path's end less that of the reactants apart. It's negative where the step releases energy. The product is the minimum in which this path ends, and may not be the lowest. It isn't that of the equation as written, since other bonds have changed too (in the path's end, Si85–Br157 parted).", "eV": {"r²SCAN+rVV10": -0.95, "CCSD(T) on a cluster": -0.74, "HSE06-D3(BJ)": -0.79, "rev-vdW-DF2": -0.78, "RPBE": -0.59, "ωB97M-V on a cluster": -0.84}, "agreement": "The slab's 3 methods with dispersion agree on the sign, and span 0.17 eV, or 18% of r²SCAN+rVV10's value. RPBE, without dispersion, has the same sign as r²SCAN+rVV10.", "zero_point_term_to_add_eV": {"r²SCAN+rVV10": 0.13}}], "states": {"about": "All of these are r²SCAN+rVV10's, unless a key names another method. An atom's number is its place in the cell, and a bonded neighbour is any atom within about 1.3 times the sum of the covalent radii, which at a saddle can be a mere contact. Energies count from the surface before the step, with any arriving gas far away. An imaginary wavenumber is from DFT's curvature along a direction that the optimiser's model gave, so its size is roughly a lower limit. Stiff vibrations are the harmonic ones above 1300 cm⁻¹, of the atoms around the reacting bonds alone. A slab's gap and edges are those of the whole thin slab at its k-points, surface states and underside included, so they aren't the material's own. Where a molecule has no bound empty level, its LUMO is a state of its box. The dipole is the whole cell's, and is positive where its positive end is on top. Bader's charges are from VASP's smooth valence density, in basins that critic2 found, and in tests lay up to 0.23 e from those of our DFT code (about 6% of Si's, and 10% of H's). ", "in_order": [{"state": "the surface before the step", "is": "a minimum", "lengths_Å": {"Si85–N99": 1.69}, "stiff_vibrations_per_cm": [3391], "bonded_neighbours_Å": {"Si85": "N99 1.69, N94 1.71, N79 1.72, Br157 2.29", "N99": "H132 1.02, Si85 1.69, Si72 1.71"}, "bader_charges_e": {"Si85": 3.0, "N99": -2.02}, "gap_eV": {"r²SCAN+rVV10": 3.93, "HSE06-D3(BJ)": 4.42}, "band_edges_from_the_vacuum_eV": {"r²SCAN+rVV10": {"highest_filled": -4.57, "lowest_empty": -0.64}, "HSE06-D3(BJ)": {"highest_filled": -5.16, "lowest_empty": -0.74}}, "dipole_e_Å": 0.48, "angles_deg": {"Si85–N99–Si72": 127}}, {"state": "the arriving gas", "is": "a molecule of HF", "lengths_Å": {"F158–H159": 0.92}, "stiff_vibrations_per_cm": [4055], "bonded_neighbours_Å": {"F158": "H159 0.92", "H159": "F158 0.92"}, "bader_charges_e": {"F158": -0.77, "H159": 0.77}, "homo_lumo_gap_eV": {"r²SCAN+rVV10": 9.72, "HSE06-D3(BJ)": 10.73}}, {"state": "the adsorbed complex", "is": "a minimum off the path, the lowest that was found with the gas whole, which may lie at another site", "energy_eV": -0.82, "lengths_Å": {"F158–H159": 1.05, "H159–N150": 1.41, "F158–H131": 1.98}, "stiff_vibrations_per_cm": [1813, 3381], "bonded_neighbours_Å": {"H131": "N98 1.02", "N150": "H153 1.02, H156 1.03, Si93 1.77", "F158": "H159 1.05", "H159": "F158 1.05"}, "bader_charges_e": {"H131": 0.5, "N150": -1.62, "F158": -0.81, "H159": 0.68, "sum over the atoms from the gas": -0.14}, "gap_eV": {"r²SCAN+rVV10": 4.21, "HSE06-D3(BJ)": 4.72}, "dipole_e_Å": 0.12}, {"state": "the path's start", "is": "a minimum", "energy_eV": 0.18, "lengths_Å": {"Si85–F158": 3.28, "N99–H159": 1.8, "F158–H159": 0.96, "Si85–N99": 1.73}}, {"state": "the saddle", "is": "a saddle", "energy_eV": 0.73, "lengths_Å": {"Si85–F158": 2.29, "N99–H159": 1.06, "F158–H159": 1.47, "Si85–N99": 1.8}, "angles_deg": {"H159–F158–Si85": 64, "N99–Si85–F158": 68, "F158–H159–N99": 132, "Si85–N99–H159": 92}, "imaginary_wavenumber_per_cm": 306, "stiff_vibrations_per_cm": [1469, 2765, 3114], "bonded_neighbours_Å": {"Si85": "N79 1.72, N94 1.74, N99 1.80, F158 2.29, Br157 2.30", "N99": "H132 1.04, H159 1.06, Si72 1.79, Si85 1.80", "F158": "Si85 2.29", "H159": "N99 1.06"}, "bader_charges_e": {"Si85": 2.97, "N99": -1.92, "F158": -0.82, "H159": 0.57, "sum over the atoms from the gas": -0.24}, "gap_eV": {"r²SCAN+rVV10": 3.96, "HSE06-D3(BJ)": 4.46}, "dipole_e_Å": 0.41}, {"state": "the path's end", "is": "a minimum", "energy_eV": -0.95, "lengths_Å": {"Si85–F158": 1.58, "N99–H159": 1.07, "F158–H159": 2.64, "Si85–N99": 1.81}, "stiff_vibrations_per_cm": [1618, 2610, 2973], "bonded_neighbours_Å": {"Si85": "F158 1.58, N94 1.68, N79 1.70, N99 1.81", "N99": "H132 1.05, H159 1.07, Si85 1.81, Si72 1.81", "F158": "Si85 1.58", "H159": "N99 1.07"}, "bader_charges_e": {"Si85": 3.14, "N99": -1.87, "F158": -0.86, "H159": 0.53, "sum over the atoms from the gas": -0.33}, "gap_eV": {"r²SCAN+rVV10": 3.5, "HSE06-D3(BJ)": 3.89}, "dipole_e_Å": -0.74, "other_bonds_since_the_reactants": "Si85–Br157 parted"}]}, "structures": {"about": "Positions in Å of the reacting groups and the atoms that hold them, with the vacuum along +z. The minima and saddles are r²SCAN+rVV10's. The slab is periodic in its plane, so two bonded atoms may be printed a cell apart.", "the path's start": "Si72 -1.15 2.37 11.59; N79 2.00 1.39 11.55; Si85 1.61 2.26 12.98; N94 2.20 3.84 13.09; N99 -0.12 2.25 13.03; H132 -0.47 2.91 13.72; Br157 2.42 1.44 14.98; F158 -0.13 0.17 14.82; H159 -0.10 0.77 14.06", "the saddle": "Si72 -1.22 2.43 11.51; N79 1.94 1.35 11.58; Si85 1.52 2.14 13.06; N94 2.15 3.75 13.10; N99 -0.24 2.54 13.00; H132 -0.47 3.38 13.57; Br157 2.31 1.47 15.11; F158 0.20 0.36 13.62; H159 -0.49 1.65 13.52", "the path's end": "Si72 -1.20 2.43 11.51; N79 1.95 1.37 11.53; Si85 1.61 2.22 12.97; N94 2.18 3.80 13.12; N99 -0.18 2.43 13.00; H132 -0.36 3.32 13.52; Br157 4.27 2.28 16.36; F158 1.87 1.34 14.25; H159 -0.67 1.73 13.64"}, "notes_on_the_results": {"doubts": ["The path's start lies 1.00 eV above the adsorbed complex. No path up to it was converged, so a higher saddle may lie there.", "By the path's end, Si85–Br157 parted too. The equation doesn't show that, and the energies include it."]}, "run_times": ["search for the lowest product with the learned potential PET-MAD and D3(BJ), 2 runs (159 atoms): 432 to 997 s each on 16 vCPUs (AMD EPYC).", "search for the step's paths with the learned potential PET-MAD and D3(BJ) (159 atoms): 4,847 s on 16 vCPUs (AMD EPYC).", "starts for a second search with the learned potential PET-MAD and D3(BJ) (159 atoms): 587 s on 8 vCPUs (AMD EPYC).", "searches for saddles and their ends with a learned potential, and not DFT (159 atoms): 52 s on one shared H100.", "single points on a second search's paths with the learned potential PET-MAD and D3(BJ) (159 atoms): 286 s on 4 vCPUs (AMD EPYC).", "first guesses at the step's saddles with the learned potential PET-MAD and D3(BJ) (159 atoms): 736 s on 16 vCPUs (AMD EPYC).", "relaxations with a learned potential, and not DFT (159 atoms): 53 s on one shared H100.", "search for adsorbed complexes with the learned potential PET-MAD and D3(BJ) (159 atoms): 796 s on 16 vCPUs (Intel Xeon).", "single points of a molecule or a capped cluster in HSE06-D3(BJ), ωB97M-V, r²SCAN+rVV10, in a triple-zeta basis, in PySCF, 5 runs (2 to 16 atoms): 10 to 331 s each on 8 vCPUs (AMD EPYC, Intel Xeon).", "CCSD(T) of a molecule or a capped cluster in a triple-zeta basis, with MP2 in a quadruple-zeta one, in PySCF, 4 runs (14 to 16 atoms): 271 to 444 s each on 16 vCPUs (AMD EPYC, Intel Xeon).", "CCSD(T) of a molecule or a capped cluster in a triple-zeta basis, with MP2 in a quadruple-zeta one, in PySCF (2 atoms): 10 s on 8 vCPUs (AMD EPYC)."]}